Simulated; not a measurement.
{"formula": "BaAgAl6", "space_group": "P4/mmm", "property": "relaxed structure and formation energy", "method": {"name": "r²SCAN", "program": "dft", "known_error": "On alloys and other crystals with few anions or none in our tests, it missed measured formation enthalpies by 0.05 eV per atom and volumes by 1.5% on average. Its competing phases and elements may have used any of our builds. Put on one zero, their energies agreed within 0.13 meV per atom in nine of ten, but about one magnetic run in fifty ended in another state."}, "notes": ["A learned potential took the relaxation's first steps, and DFT finished it. No distortion of lower symmetry was looked for, except any that an order of spins or orbitals brings, so the crystal may be unstable against one.", "The hull is built from a list of measured and predicted phases of these elements, in the same method. Most of those were relaxed by a learned potential and then loosely by DFT, which in a few left the potential's cell as it was.", "In our tests the cohesive energies of 22 transition metals missed by 0.4 eV per atom on average, and a compound carries its elements' errors in proportion.", "The states at the Fermi level are averaged over about 0.1 eV.", "A label such as Al1 counts that element's sites, in the structure's order.", "The formation energy is relative to bcc Ba, fcc Ag and fcc Al.", "Our list of phases has no other structure of this formula, so none was compared."], "values": {"formation_energy_eV_per_atom": -0.188, "energy_above_hull_meV_per_atom": 9, "cohesive_energy_eV_per_atom": 3.5, "band_gap_eV": 0.0, "states_at_fermi_level_per_eV_per_atom": 0.29, "unenhanced_sommerfeld_coefficient_mJ_per_K2_per_mol_of_atoms": 0.67, "density_g_per_cm3": 3.93, "volume_Å3_per_atom": 21.52, "magnetic_order": "none", "dimensions_of_bonding": 3, "is_polar": false, "nearest_neighbours_Å": {"Al–Al": 2.65, "Ag–Al": 2.66, "Ba–Al": 3.47}, "neighbours": {"Ba": "16 Al (8 at 3.47 and 8 at 3.60 Å)", "Ag": "8 Al at 2.66 Å [cube]", "Al1": "5 Al (1 at 2.65 and 4 at 2.70 Å) and 4 Ba at 3.47 Å", "Al2": "2 Ag at 2.66 Å, 7 Al (2 at 2.70, 1 at 2.81 and 4 at 3.20 Å) and 2 Ba at 3.60 Å"}, "lowest_mixture_of_other_formulas": [{"formula": "BaAl4", "space_group": "I4/mmm", "share_of_atoms": 0.375, "formation_energy_eV_per_atom": -0.28, "structure_is_from": "the Materials Project"}, {"formula": "Al", "share_of_atoms": 0.325}, {"formula": "Ba2Ag5Al5", "space_group": "Amm2", "share_of_atoms": 0.3, "formation_energy_eV_per_atom": -0.306, "structure_is_from": "the Materials Project"}], "energy_above_that_mixture_meV_per_atom": 9}, "structure": {"cell": {"a": 4.527, "c": 8.403}, "sites": [["Ba", "1a", 0, 0, 0], ["Ag", "1b", 0, 0, 0.5], ["Al", "2h", 0.5, 0.5, 0.1579], ["Al", "4i", 0, 0.5, 0.3328]], "relaxed_in": "r²SCAN", "before_relaxation": {"source": "a guess, made by putting other elements into a known structure and scaling its cell", "space_group": "P4/mmm", "cell": {"a": 4.648, "c": 8.037}, "sites": [["Ba", "1a", 0, 0, 0], ["Ag", "1b", 0, 0, 0.5], ["Al", "2h", 0.5, 0.5, 0.161], ["Al", "4i", 0, 0.5, 0.3289]]}}, "notes_on_the_results": {"notes": ["No moments survive from a start with parallel spins."]}, "run_times": {"relaxation_and_ground_state": ["The learned potential PET-MAD, first guess at the structure, which DFT may not use (8 atoms): 8 s on 4 vCPUs (AMD EPYC).", "r²SCAN single point, 4 runs (8 atoms): from 6 s (512 k-points) to 9 s (192 k-points, spin-polarised, light settings) on 4 vCPUs (AMD EPYC), summing to 28 s.", "r²SCAN relaxation (8 atoms, 216 k-points, 5 steps): 12 s on 4 vCPUs (AMD EPYC).", "r²SCAN single point with band energies (8 atoms, 294 k-points, bands at 144 k-points): 8 s on 16 vCPUs (AMD EPYC).", "Together these used 5.3 vCPU-minutes."]}}